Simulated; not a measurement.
{"compound": "Nb(acac)(OMe)2Cl2", "formula": "C7H13Cl2NbO4", "g_per_mol": 325.0, "ligands_with_charges_guessed_from_their_bond_lengths": {"acac": "CC(=O)C=C(C)[O-], bound by 2 O", "OMe": "C[O-], bound by 1 O", "Cl": "[Cl-], bound by 1 Cl"}, "crystal": "The start is a measured structure (at 100 K, Herbst et al., 2012, doi:10.1107/S1600536812042638; COD 2236134). As it's used here, it's in P2_1/c and is made of molecules, with 4 C7H13Cl2NbO4 in a primitive cell.", "method": "Plane-wave PAW DFT in VASP 6.6.1, at 520 eV, without spin–orbit coupling. rev-vdW-DF2 relaxed the crystal, with its cell and in its starting symmetry unless a mode at Γ proved clearly unstable, and the free molecule. r²SCAN-D4, r²SCAN+rVV10 and, in all but the dearest crystals, PBE0-D4 are single points on those structures. The compound is taken to stay this crystal and to evaporate whole: melting, other crystal forms, the loss of a ligand and decomposition weren't calculated, so a value doesn't show that it can be sublimed. Each molecule is in a cube that keeps it over 9 Å from its images, with a dipole correction. The crystal's k-mesh is 2×2×2 for its energies, in a primitive cell of 7.8×11.6×13.8 Å, and repeats over at least 10.5 Å for its relaxation. PBE0's exact exchange is cut off at 7 Å in both phases. No larger or smaller molecule was tried in the vapour. Its vibrations weren't calculated, so it has no vapour pressure, and the crystal's stability is untested.", "known_errors": ["In a check against measurements, rev-vdW-DF2 met our marks for enthalpies and temperatures, but missed our mark for changes between like compounds. They're mostly halides, carbonyls, cyclopentadienyls and β-diketonates, with no amide or alkoxide. Some vibrations, single points and gases' shapes were redone after its first scores.", "On 69 measured crystals the enthalpy's mean error was 13% in rev-vdW-DF2, 13% in r²SCAN-D4, 19% in r²SCAN+rVV10 and 11% in PBE0-D4, with biases of +8%, +3%, +17% and +3%. Part of that is the measurements', as two of one compound differ by 13% on average, in the 39 that have several. In rev-vdW-DF2 the change between 92 like pairs was off by 14 kJ/mol (81% of its mean size), with the right sign in 40 of the 53 changes of 10 kJ/mol or more.", "On 29, the kelvins at which a measured pressure is reached were off by 8%, 12%, 8% and 12%, in that order of methods, and the pressures by a mean 1.0, 1.6, 1.0 and 1.7 powers of ten. For the 16 metal-organics, hypothetical packings included, log10 of the calculated pressure over the measured one averaged +1.2, +1.9, +0.1 and +2.4, and 9 M(acac)3's entropies of sublimation were 12 to 20% too high, which r²SCAN+rVV10's high enthalpies offset.", "Hypothetical packings were off by 24% in 25 enthalpies and 15% in 6 temperatures, in rev-vdW-DF2. The worst temperature, ZrBr4's, was off by -44%.", "A second DFT program, our DFT code, repeated 44 early crystals' static energies on the same structures. It differed by a mean 1.5% in r²SCAN+rVV10, but was always lower in rev-vdW-DF2: by 4 to 7% for compounds with carbon, and by up to 18% for halides.", "In small crystals, 680 eV (six tested) or finer grids (five) moved the static energies by 0.6% at most. Another 3 Å on the least vacuum and the mesh's least repeat (eleven) moved them by up to 0.3%, or 2% in SbI3. A larger cell for the vibrations moved six crystals' entropies by up to 1.6%, and their lowest optical modes by up to 7%, but in 39 whose first cell had forces of over 0.04 eV/Å it moved the entropy by up to 6%, and in 17 of those a low mode by 10 to 58%. ", "For a random 30 early molecules of over 35 atoms, a longer search of the gas's shapes, from another seed, gained at most 0.6 kJ/mol (0.3% of the static energy). "], "spin": {"net_unpaired_electrons": "0", "about": "No other spin of the crystal's own molecule was calculated."}, "sublimation": [{"change": "Nb(acac)(OMe)2Cl2, crystal → Nb(acac)(OMe)2Cl2, gas", "static_energy_kJ_per_mol": {"rev-vdW-DF2": 114.8, "r²SCAN-D4": 105.6, "r²SCAN+rVV10": 119.7, "PBE0-D4": 106.1, "range": "14.1 kJ/mol, 13% of their mean size"}, "enthalpy_at_298_K_kJ_per_mol_guessed_as_2RT_less": {"rev-vdW-DF2": 109.9, "r²SCAN-D4": 100.7, "r²SCAN+rVV10": 114.8, "PBE0-D4": 101.1, "range": "14.1 kJ/mol, 13% of their mean size"}}], "parts_of_the_first_static_energy_kJ_per_mol": {"parting_the_rigid_molecules_in_rev-vdW-DF2": 120.9, "their_relaxing_in_the_gas_in_rev-vdW-DF2": -6.1, "the_D4_term_of_r²SCAN-D4": 52.6, "the_D4_term_of_PBE0-D4": 91.0}, "in_rev-vdW-DF2": {"mean_bonds_Å": {"measured": {"Nb–Cl": 2.401, "Nb–O": 1.949}, "relaxed_crystal": {"Nb–Cl": 2.42, "Nb–O": 1.969}, "gas": {"Nb–Cl": 2.392, "Nb–O": 1.982}}, "crystal": {"density_g_per_cm3": 1.755, "short_contacts_between_molecules_Å": {"Cl···H": 2.74, "O···H": 2.47, "C···H": 2.94, "Nb···C": 4.3}, "space_group": "P2_1/c", "hall_symbol": "-P 2ybc", "cell_Å_and_degrees": [7.797, 11.593, 14.653, 90.0, 111.763, 90.0], "fractional_sites": "Nb 0.3372 0.6750 0.2032; Cl 0.6293 0.6239 0.3295; Cl 0.0238 0.7343 0.1067; O 0.2248 0.6012 0.2990; O 0.3369 0.8189 0.2851; O 0.4545 0.7522 0.1317; O 0.2940 0.5314 0.1404; C 0.1955 0.7594 0.3950; C 0.1801 0.6421 0.3693; C 0.2728 0.8429 0.3531; C 0.5741 0.8322 0.1129; C 0.1965 0.4262 0.1305; C 0.1144 0.5567 0.4254; C 0.2869 0.9663 0.3845; H 0.1506 0.7854 0.4541; H 0.5449 0.9197 0.1327; H 0.5542 0.8282 0.0344; H 0.7180 0.8081 0.1571; H 0.1380 0.4197 0.1883; H 0.2913 0.3536 0.1368; H 0.0850 0.4233 0.0574; H 0.0181 0.4947 0.3751; H 0.0493 0.5993 0.4712; H 0.2340 0.5065 0.4742; H 0.4263 0.9992 0.3969; H 0.2545 0.9777 0.4507; H 0.1902 0.0188 0.3244"}, "gas": {"Nb(acac)(OMe)2Cl2": {"search": "The learned potential OrbMol-v2 relaxed 24 shaken starts, with any groups turned, and no other isomer tried. DFT relaxed the shape that it has in the crystal's start, and the potential's lowest. They ended within 0.3 kJ/mol.", "ligand_atoms_at_bonding_distance": "Nb has 2 Cl and 4 O", "dipole_D": 3.24, "structure_Å": "Nb -0.006 -0.512 0.463; Cl -0.842 1.198 1.913; Cl 0.835 -1.794 -1.374; O -1.251 0.335 -0.996; O 1.268 1.007 -0.217; O 1.398 -1.112 1.538; O -1.433 -1.622 0.933; C 0.027 2.112 -1.908; C -1.122 1.314 -1.824; C 1.163 1.931 -1.109; C 2.805 -1.167 1.621; C -2.841 -1.692 0.962; C -2.302 1.561 -2.716; C 2.357 2.827 -1.249; H 0.037 2.920 -2.638; H 3.177 -1.890 0.876; H 3.096 -1.492 2.632; H 3.231 -0.173 1.408; H -3.214 -1.018 1.752; H -3.149 -2.725 1.179; H -3.251 -1.373 -0.011; H -2.498 0.655 -3.311; H -2.146 2.413 -3.387; H -3.194 1.739 -2.095; H 2.222 3.583 -2.031; H 3.244 2.215 -1.477; H 2.548 3.325 -0.285"}}}, "run_times": ["r²SCAN single point on a molecule, to choose its spin, in VASP (27 atoms): 72 s on 16 vCPUs (Intel Xeon).", "rev-vdW-DF2 relaxation of a crystal and its cell in VASP (108 atoms): 1,363 s on 16 vCPUs (AMD EPYC).", "single points on a crystal, up to r²SCAN+rVV10, in VASP (108 atoms): 503 s on 16 vCPUs (AMD EPYC).", "single points on a crystal, up to PBE0, in VASP (108 atoms): 8,335 s on 16 vCPUs (AMD EPYC).", "rev-vdW-DF2 single point on a molecule in its crystal's shape, in VASP (27 atoms): 91 s on 16 vCPUs (AMD EPYC).", "a search of a molecule's shapes, with the learned potential OrbMol-v2 (27 atoms): 64 s on 8 vCPUs (AMD EPYC).", "rev-vdW-DF2 relaxation of a molecule in VASP, 2 runs (27 atoms): 774 to 1,584 s each on 16 vCPUs (AMD EPYC).", "single points on a molecule, up to r²SCAN+rVV10, in VASP (27 atoms): 303 s on 16 vCPUs (Intel Xeon).", "single points on a molecule, up to PBE0, in VASP (27 atoms): 161 s on 16 vCPUs (AMD EPYC)."]}